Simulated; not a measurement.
{"formula": "MgCd2Se2S", "space_group": "Cmc2_1", "property": "core-level binding energy in X-ray photoemission", "of": {"line": "Mg 2p3/2"}, "method": {"name": "HSE06 without the valence electrons' spin–orbit coupling, with a core electron taken out of one atom in a supercell of 48 atoms, and the valence electrons relaxed (ΔSCF)", "program": "dft", "known_error": "In our tests without moments, this calculation in HSE06 missed 25 measured lines of B to Ti by 0.45 eV on average, mostly on the low side."}, "notes": ["The hole leaves the supercell charged. The DFT code adds 0.35 eV for its periodic images, with the electrons' permittivity of 5.2 to 5.3 that it gives in r²SCAN.", "Counted from the valence band's top, an energy tells as much of that top as of the atom's charge, and a spectrum that is counted from the Fermi level would lie higher.", "The energies are the calculation's own, with no measured line to set their scale. In the supercell, the DFT code's search for a lower state of the electrons was off. Satellites, vibrations and surfaces are left out.", "The remaining notes are on the crystal's structure and ground state.", "The gap in r²SCAN+rVV10 is typically 20 to 30% too narrow, by our tests."], "values": {"binding_energy_from_the_valence_band_top_eV": 48.9, "counted_from": "the valence band's top"}, "structure": {"cell": {"a": 12.679, "b": 7.286, "c": 6.844}, "sites": [["Mg", "4a", 0, 0.153, 0], ["Cd", "8b", 0.1608, 0.3266, 0.4818], ["Se", "8b", 0.1607, 0.327, 0.869], ["S", "4a", 0, 0.1538, 0.3571]], "relaxed_in": "r²SCAN+rVV10", "starting_structure": "a calculated one from the Alexandria database"}, "ground_state": {"method": "r²SCAN+rVV10", "program": "dft", "energy_above_hull_meV_per_atom": 42, "magnetic_order": "none"}, "notes_on_the_results": {"notes": ["The same calculation in plain r²SCAN gives 50.61 eV. Part of that difference is the core's own, and alike in all of the element's crystals."]}, "run_times": {"this_property": ["HSE06 single point (12 atoms, 32 k-points): 36 s on 16 vCPUs (AMD EPYC).", "r²SCAN DFPT permittivity and Born charges with their ground state (12 atoms, 72 k-points, further k-points of its own for the field's response): 35 s on 16 vCPUs (AMD EPYC).", "pydefect, image-charge correction: 3 s on 4 vCPUs (AMD EPYC).", "HSE06 ΔSCF core-level binding energy from a ground state and a spin-polarised core-hole run (48 atoms, 8 k-points): 39 min on 32 vCPUs (Intel Xeon).", "r²SCAN+rVV10 single point (12 atoms, 32 k-points): 13 s on 4 vCPUs (AMD EPYC).", "r²SCAN single point (12 atoms, 32 k-points): 13 s on 4 vCPUs (AMD EPYC).", "r²SCAN ΔSCF core-level binding energy from a ground state and a spin-polarised core-hole run (48 atoms, 8 k-points): 2.7 min on 16 vCPUs (AMD EPYC).", "Together these used 22 vCPU-hours."]}}